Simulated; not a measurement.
{"subject": "A step of wet etching: the Si–Si bond of SiH(OH)₂–SiH₃, attacked in water by water, with 3 further water molecules", "context": "The cluster is a free molecule that stands for one site of silicon, with no lattice to hold it. The etchant is met in rinses and every aqueous bath. Clusters and etchants are crossed systematically, so this needn't be a workable etch, and one step's rate isn't a film's etch rate.", "cluster_smiles": "O[SiH:1](O)[SiH3:2]", "etchant_smiles": "[OH2:3]", "numbered_atoms": "1 is the centre, 2 leaves it, and 3 or an atom like it attacks. Protons on N, O, S and halogens are free to move, so the names are of the starting forms.", "total_charge": 0, "method": {"search": "A learned potential (OrbMol-v2), with a correction for the solvent that we fitted to DFT, searched at random for the complexes, intermediates and saddles, with protons passing directly or by way of the other molecules. It kept only paths on which the named etchant breaks the named bond, though a water may bind the centre too, and which leave the cluster's other bonds whole. So an attack by another of the molecules, on another bond or on a capping group may be faster. Most of that search ran on a quicker network that we taught to copy the potential, which then refined the lowest. All structures are closed shells, so no path by way of radicals, or of the solid's own electrons and holes, was searched.", "structures_and_vibrations": "B3LYP-D4 in PySCF, in a C-PCM continuum of water with SMD's radii (but at least 2 Å for metals), then converged the lowest candidates, followed each saddle downhill to both its ends by relaxations in short steps, and gave the vibrations, by differences of its forces. Its basis is def2-SVP on H to F, and def2-TZVP on heavier atoms without the main groups' f functions, with diffuse functions on N, chalcogens and halogens. Every structure, vibration and energy here is from DFT or beyond. ", "energies": "Final energies are single points by PySCF, in the def2-TZVPD basis with density fitting, in SMD's continuum of water at 25 °C, with SMD18's radii for Br and I and at least 2 Å for each metal. Elements past Kr have def2's scalar-relativistic core potentials, and there is no other relativity, no spin–orbit coupling and no counterpoise correction. The second continuum is C-PCM, with 1.2 times the van der Waals radii (1.32 Å for H, and at least 2.4 Å for metals) and no surface tensions. The values in a vacuum are on the same structures. There most ions with two or more negative charges don't bind their last electrons, which only the basis holds in. CCSD(T) is a composite estimate of its basis limit in a vacuum, with ωB97M-V's solvation energy added: Hartree–Fock in quadruple zeta, MP2's correlation extrapolated from triple and quadruple zeta (both by PySCF), and Psi4's DLPNO-CCSD(T) less its local MP2 in triple zeta, with its normal cut-offs, but for a tight one on pairs and looser ones on triples. The bases are jun-cc-pV(n+d)Z for H, B to F and Al to Cl, cc-pwCVnZ for the d block, and aug-cc-pwCVnZ less its highest diffuse shell for the heavier p block, with core potentials from Cu on. The d block's outer cores and the heavier p block's d shells are correlated, and other cores are frozen. On 14 small reactions of ours, the local approximation was 0.014 eV (0.6% of their mean size) from canonical CCSD(T) on average, and at most 0.04 eV (3%), and bound every complex a little too weakly.", "charges_and_bond_orders": "Charges, Wiberg's bond orders (both in intrinsic atomic orbitals) and frontier levels are ωB97M-V's in SMD. Atoms are numbered by their lines in that point's own structure, and angles are in degrees.", "free_energies": "A free energy adds to each method's energy the zero-point and thermal terms of a rigid rotor and harmonic oscillator, with Grimme's free-rotor entropy for soft modes, at 1 mol/L. Each state is the lowest arrangement that was found for it, with no symmetry number or entropy of conformers, so values are for one bond. Changes of conformer and of hydrogen bonds, the moves of protons away from an intermediate's centre or within the reactants' and products' complexes, and a metal's uptake of water are all taken to be fast.", "barriers_and_rates": "The barrier is the largest rise in free energy along the path, from the separate reactants, their complex, or any intermediate that is reached before that rise's top. B3LYP-D4, with estimated thermal terms, judges which minima off the path are so reached. But where such a minimum seemed deep enough to raise the barrier, and its way in lay within about 30 kJ/mol of that top, ωB97M-V at 25 °C settles it for all methods. Every method's barrier is along the path that is lowest by ωB97M-V, which needn't be its own lowest. Rates are Eyring's, with no tunnelling or recrossing. The continuum is that of pure water at 25 °C at every temperature, which is a rough stand-in for a hot or concentrated bath, and its own entropy is counted in the energy. Bringing molecules together costs a gas's entropy here, so a barrier from the separate reactants probably grows too fast with temperature, by roughly 15 kJ/mol in 100 K, and these rates give no reliable activation energy."}, "known_errors": "These calculations missed their check against measurements, in every method. On 31 measured rates of molecules in water, ωB97M-V's barriers are 13 kJ/mol (17%) off on average, which is over a hundredfold in rate. It orders 49 of 53 clearly different pairs of molecules' rates rightly, but its differences are about as far off as the measured ones are large. Against 19 etch rates of Si, Ge and their compounds, each taken as one site's barrier, it's 27 kJ/mol (30%) off, and orders only 16 of 21 clear pairs rightly, so it doesn't predict selectivities. Its 22 activation energies are 30 kJ/mol (51%) too low on average. No molecule tested an oxidation, fluoride's attack on Si, or any bond of Si or Ge but Si–O, and nothing tested HfO₂, ZrO₂, a low-k film or any III–V compound but AlN. For Si–Si and Si–H bonds, ωB97M-V's barriers are 4 kJ/mol (5%) off on average against five etch rates of silicon, in baths with no oxidant. In our own tests, three new searches in place of the one, with an earlier and less thorough way of following them up, moved 102 barriers by 4 kJ/mol (6%) on average, 13 of them by over 10, and by at most 26. Converging and vibrating the structures again in a triple-zeta basis on every atom moved 21 smaller cases' barriers by 1.2 kJ/mol (1.4%) on average, and by at most 4. The forces leave out the grid's response. Adding it, on a finer grid, moved 34 structures' free energies by 0.3 kJ/mol on average (0.4% of a typical barrier), and by at most 3.", "separate_reactants": {"about": "The zero of every level is the cluster alone at 1 mol/L, and the etchant together with its waters at 13.8 mol/L, which is pure water's 55.3 shared among such clusters, each in the continuum.", "cluster": {"centre": "Si2", "centre's_charge": 1.24, "centre's_neighbours": [{"atoms": "Si2–Si4", "group": "SiH₃, which leaves", "length_ang": 2.342, "bond_order": 0.96, "charge": 0.35}, {"atoms": "Si2–O1", "group": "OH", "length_ang": 1.658, "bond_order": 0.75, "charge": -0.92, "hydrogen_bonds_accepted": 0, "angle_from_the_leaving_atom": 106}, {"atoms": "Si2–O3", "group": "OH", "length_ang": 1.658, "bond_order": 0.75, "charge": -0.92, "hydrogen_bonds_accepted": 0, "angle_from_the_leaving_atom": 106}, {"atoms": "Si2–H6", "group": "H", "length_ang": 1.486, "bond_order": 0.87, "charge": -0.21, "angle_from_the_leaving_atom": 115}], "highest_filled_eV": -10.141, "lowest_empty_eV": 0.832}, "etchant_with_its_waters": {"molecules": "4 H₂O", "highest_filled_eV": -11.552}}, "mechanism": "direct: no adduct of the new group was found to lie on the path", "lowest_path_found": [{"point": "the reactants' complex", "molecules": "Si₂H₆O₂ + 4 H₂O", "free_energy_at_25_C_kJ_per_mol": {"ωB97M-V": 8.9, "PBE0-D3(BJ)": 3.1, "r²SCAN-D4": 1.1, "LC-ωPBE-D3(BJ)": 9.5, "CCSD(T)": 11.0, "ωB97M-V in C-PCM": 9.5}, "energy_without_thermal_terms_by_ωB97M-V_kJ_per_mol": -41.0, "centre": "Si2", "centre's_charge": 1.23, "centre's_neighbours": [{"atoms": "Si2–Si4", "group": "SiH₃, which leaves", "length_ang": 2.356, "bond_order": 0.92, "charge": 0.29}, {"atoms": "Si2–O1", "group": "OH", "length_ang": 1.648, "bond_order": 0.78, "charge": -0.94, "hydrogen_bonds_accepted": 0, "angle_from_the_leaving_atom": 110}, {"atoms": "Si2–O3", "group": "OH", "length_ang": 1.659, "bond_order": 0.75, "charge": -0.91, "hydrogen_bonds_accepted": 1, "angle_from_the_leaving_atom": 110}, {"atoms": "Si2–H10", "group": "H", "length_ang": 1.481, "bond_order": 0.89, "charge": -0.18, "angle_from_the_leaving_atom": 114}]}, {"point": "saddle 1", "what": "Between the two ends of its descents, Si2–O7 forms, Si2–Si4 breaks and H19 moves from O7 to O5.", "unstable_mode_per_cm": "129i", "that_mode_mostly_changes": ["Si2–Si4"], "free_energy_at_25_C_kJ_per_mol": {"ωB97M-V": 93.9, "PBE0-D3(BJ)": 90.9, "r²SCAN-D4": 85.6, "LC-ωPBE-D3(BJ)": 110.1, "CCSD(T)": 106.9, "ωB97M-V in C-PCM": 101.3}, "energy_without_thermal_terms_by_ωB97M-V_kJ_per_mol": 42.1, "centre": "Si2", "centre's_charge": 1.57, "centre's_neighbours": [{"atoms": "Si2–Si4", "group": "SiH₃, which leaves", "length_ang": 3.096, "bond_order": 0.31, "charge": -0.23}, {"atoms": "Si2–O1", "group": "OH", "length_ang": 1.666, "bond_order": 0.7, "charge": -0.88, "hydrogen_bonds_accepted": 1, "angle_from_the_leaving_atom": 85}, {"atoms": "Si2–O3", "group": "OH", "length_ang": 1.662, "bond_order": 0.71, "charge": -0.88, "hydrogen_bonds_accepted": 1, "angle_from_the_leaving_atom": 85}, {"atoms": "Si2–O7", "group": "OH", "length_ang": 1.698, "bond_order": 0.64, "charge": -0.86, "hydrogen_bonds_accepted": 1, "angle_from_the_leaving_atom": 174}, {"atoms": "Si2–H10", "group": "H", "length_ang": 1.47, "bond_order": 0.84, "charge": -0.2, "angle_from_the_leaving_atom": 73}], "other_changing_bonds": [{"atoms": "O5–H19", "length_ang": 1.02, "bond_order": 0.67}]}, {"point": "intermediate 1", "what": "an intermediate with the bond broken and a new group on the centre", "molecules": "SiH₄O₃ + SiH₃⁻ + H₃O⁺ + 2 H₂O", "free_energy_at_25_C_kJ_per_mol": {"ωB97M-V": 70.9, "PBE0-D3(BJ)": 65.8, "r²SCAN-D4": 58.8, "LC-ωPBE-D3(BJ)": 86.3, "CCSD(T)": 84.4, "ωB97M-V in C-PCM": 78.8}, "energy_without_thermal_terms_by_ωB97M-V_kJ_per_mol": 24.4, "centre": "Si2", "centre's_charge": 1.69, "centre's_neighbours": [{"atoms": "Si2–Si4", "group": "SiH₃, which leaves", "length_ang": 3.96, "bond_order": 0, "charge": -0.26}, {"atoms": "Si2–O1", "group": "OH", "length_ang": 1.64, "bond_order": 0.76, "charge": -0.9, "hydrogen_bonds_accepted": 1, "angle_from_the_leaving_atom": 55}, {"atoms": "Si2–O3", "group": "OH", "length_ang": 1.636, "bond_order": 0.79, "charge": -0.9, "hydrogen_bonds_accepted": 0, "angle_from_the_leaving_atom": 67}, {"atoms": "Si2–O5", "group": "OH", "length_ang": 1.663, "bond_order": 0.69, "charge": -0.88, "hydrogen_bonds_accepted": 1, "angle_from_the_leaving_atom": 97}, {"atoms": "Si2–H10", "group": "H", "length_ang": 1.466, "bond_order": 0.86, "charge": -0.2, "angle_from_the_leaving_atom": 152}]}, {"point": "saddle 2", "what": "Between the two ends of its descents, H17 moves from O6 to O8 and H22 moves from O8 to Si4.", "unstable_mode_per_cm": "747i", "that_mode_mostly_changes": ["O8–H17", "O6–H17", "Si4–H22", "O8–H22"], "free_energy_at_25_C_kJ_per_mol": {"ωB97M-V": 64.5, "PBE0-D3(BJ)": 57.5, "r²SCAN-D4": 47.0, "LC-ωPBE-D3(BJ)": 76.6, "CCSD(T)": 79.8, "ωB97M-V in C-PCM": 71.0}, "energy_without_thermal_terms_by_ωB97M-V_kJ_per_mol": 33.1, "note": "By ωB97M-V, with the thermal terms, it lies under a neighbouring minimum, and so is no barrier from that side.", "centre": "Si2", "centre's_charge": 1.68, "centre's_neighbours": [{"atoms": "Si2–Si4", "group": "SiH₃, which leaves", "length_ang": 4.263, "bond_order": 0, "charge": -0.14}, {"atoms": "Si2–O1", "group": "OH", "length_ang": 1.639, "bond_order": 0.77, "charge": -0.91, "hydrogen_bonds_accepted": 0, "angle_from_the_leaving_atom": 58}, {"atoms": "Si2–O3", "group": "OH", "length_ang": 1.628, "bond_order": 0.79, "charge": -0.93, "hydrogen_bonds_accepted": 0, "angle_from_the_leaving_atom": 84}, {"atoms": "Si2–O7", "group": "OH", "length_ang": 1.659, "bond_order": 0.69, "charge": -0.89, "hydrogen_bonds_accepted": 1, "angle_from_the_leaving_atom": 74}, {"atoms": "Si2–H10", "group": "H", "length_ang": 1.468, "bond_order": 0.85, "charge": -0.21, "angle_from_the_leaving_atom": 164}], "other_changing_bonds": [{"atoms": "Si4–H22", "length_ang": 2.018, "bond_order": 0.38}, {"atoms": "O6–H17", "length_ang": 1.156, "bond_order": 0.47}, {"atoms": "O8–H17", "length_ang": 1.271, "bond_order": 0.37}, {"atoms": "O8–H22", "length_ang": 1.109, "bond_order": 0.53}]}, {"point": "the products' complex", "molecules": "SiH₄O₃ + SiH₄ + 3 H₂O", "free_energy_at_25_C_kJ_per_mol": {"ωB97M-V": -105.5, "PBE0-D3(BJ)": -88.0, "r²SCAN-D4": -102.4, "LC-ωPBE-D3(BJ)": -91.9, "CCSD(T)": -99.6, "ωB97M-V in C-PCM": -105.0}, "energy_without_thermal_terms_by_ωB97M-V_kJ_per_mol": -147.3, "centre": "Si2", "centre's_charge": 1.68, "centre's_neighbours": [{"atoms": "Si2–Si4", "group": "SiH₄, which leaves", "length_ang": 4.418, "bond_order": 0, "charge": 0.57}, {"atoms": "Si2–O1", "group": "OH", "length_ang": 1.633, "bond_order": 0.79, "charge": -0.94, "hydrogen_bonds_accepted": 0}, {"atoms": "Si2–O3", "group": "OH", "length_ang": 1.633, "bond_order": 0.79, "charge": -0.93, "hydrogen_bonds_accepted": 0}, {"atoms": "Si2–O5", "group": "OH", "length_ang": 1.664, "bond_order": 0.69, "charge": -0.89, "hydrogen_bonds_accepted": 1}, {"atoms": "Si2–H10", "group": "H", "length_ang": 1.47, "bond_order": 0.86, "charge": -0.21}]}], "barrier": {"at_25_C_kJ_per_mol": {"ωB97M-V": 93.9, "PBE0-D3(BJ)": 90.9, "r²SCAN-D4": 85.6, "LC-ωPBE-D3(BJ)": 110.1, "CCSD(T)": 106.9, "ωB97M-V in C-PCM": 101.3}, "range_over_the_methods_kJ_per_mol": 24.5, "that_range_as_percent_of_ωB97M-V's_barrier": 26, "by_ωB97M-V_it_runs": "from the separate reactants to saddle 1", "its_parts_by_ωB97M-V_kJ_per_mol": {"energy_in_a_vacuum": 77.7, "the_continuum": -35.6, "zero_point_energy": 6.4, "thermal_enthalpy": -3.3, "minus_T_times_entropy": 48.7}, "the_same_rise_by_the_structures'_B3LYP-D4_kJ_per_mol": 102.8}, "rates": [{"celsius": 25, "barrier_by_ωB97M-V_kJ_per_mol": 93.9, "log10_of_the_rate_per_second_in_pure_water": {"ωB97M-V": -3.7, "PBE0-D3(BJ)": -3.1, "r²SCAN-D4": -2.2, "LC-ωPBE-D3(BJ)": -6.5, "CCSD(T)": -5.9, "ωB97M-V in C-PCM": -4.9}}, {"celsius": 80, "barrier_by_ωB97M-V_kJ_per_mol": 103.5, "log10_of_the_rate_per_second_in_pure_water": {"ωB97M-V": -2.4, "PBE0-D3(BJ)": -2.0, "r²SCAN-D4": -1.2, "LC-ωPBE-D3(BJ)": -4.8, "CCSD(T)": -4.4, "ωB97M-V in C-PCM": -3.5}}, {"celsius": 160, "barrier_by_ωB97M-V_kJ_per_mol": 117.6, "log10_of_the_rate_per_second_in_pure_water": {"ωB97M-V": -1.2, "PBE0-D3(BJ)": -0.9, "r²SCAN-D4": -0.2, "LC-ωPBE-D3(BJ)": -3.2, "CCSD(T)": -2.8, "ωB97M-V in C-PCM": -2.1}}], "another_path": {"mechanism": "associative: the centre takes a new group, and the bond breaks afterwards", "points": ["the reactants' complex", {"point": "saddle 3", "what": "Between the two ends of its descents, Si2–O7 forms, H15 moves from O6 to O5 and H18 moves from O7 to O6.", "unstable_mode_per_cm": "654i", "that_mode_mostly_changes": ["O5–H15", "O6–H15"], "free_energy_at_25_C_kJ_per_mol": {"ωB97M-V": 89.5, "PBE0-D3(BJ)": 79.1, "r²SCAN-D4": 68.8, "LC-ωPBE-D3(BJ)": 89.2, "CCSD(T)": 100.5, "ωB97M-V in C-PCM": 94.0}, "energy_without_thermal_terms_by_ωB97M-V_kJ_per_mol": 35.5, "note": "By ωB97M-V, with the thermal terms, it lies under a neighbouring minimum, and so is no barrier from that side.", "centre": "Si2", "centre's_charge": 1.25, "centre's_neighbours": [{"atoms": "Si2–Si4", "group": "SiH₃, which leaves", "length_ang": 2.372, "bond_order": 0.88, "charge": 0.27}, {"atoms": "Si2–O1", "group": "OH", "length_ang": 1.712, "bond_order": 0.66, "charge": -0.88, "hydrogen_bonds_accepted": 1, "angle_from_the_leaving_atom": 122}, {"atoms": "Si2–O3", "group": "OH", "length_ang": 1.727, "bond_order": 0.63, "charge": -0.89, "hydrogen_bonds_accepted": 1, "angle_from_the_leaving_atom": 120}, {"atoms": "Si2–O7", "group": "OH", "length_ang": 1.827, "bond_order": 0.48, "charge": -0.87, "hydrogen_bonds_accepted": 1, "angle_from_the_leaving_atom": 94}, {"atoms": "Si2–H10", "group": "H", "length_ang": 1.548, "bond_order": 0.74, "charge": -0.31, "angle_from_the_leaving_atom": 90}], "other_changing_bonds": [{"atoms": "O5–H15", "length_ang": 1.23, "bond_order": 0.4}, {"atoms": "O6–H15", "length_ang": 1.193, "bond_order": 0.44}, {"atoms": "O6–H18", "length_ang": 1.047, "bond_order": 0.62}, {"atoms": "O7–H18", "length_ang": 1.488, "bond_order": 0.22}]}, {"point": "intermediate 2", "what": "an adduct", "molecules": "Si₂H₇O₃⁻ + H₃O⁺ + 2 H₂O", "free_energy_at_25_C_kJ_per_mol": {"ωB97M-V": 92.7, "PBE0-D3(BJ)": 84.3, "r²SCAN-D4": 75.7, "LC-ωPBE-D3(BJ)": 94.4, "CCSD(T)": 101.9, "ωB97M-V in C-PCM": 97.7}, "energy_without_thermal_terms_by_ωB97M-V_kJ_per_mol": 30.3, "centre": "Si2", "centre's_charge": 1.25, "centre's_neighbours": [{"atoms": "Si2–Si4", "group": "SiH₃, which leaves", "length_ang": 2.375, "bond_order": 0.88, "charge": 0.26}, {"atoms": "Si2–O1", "group": "OH", "length_ang": 1.715, "bond_order": 0.66, "charge": -0.88, "hydrogen_bonds_accepted": 1, "angle_from_the_leaving_atom": 123}, {"atoms": "Si2–O3", "group": "OH", "length_ang": 1.741, "bond_order": 0.6, "charge": -0.86, "hydrogen_bonds_accepted": 1, "angle_from_the_leaving_atom": 120}, {"atoms": "Si2–O7", "group": "OH", "length_ang": 1.797, "bond_order": 0.51, "charge": -0.9, "hydrogen_bonds_accepted": 1, "angle_from_the_leaving_atom": 95}, {"atoms": "Si2–H10", "group": "H", "length_ang": 1.551, "bond_order": 0.74, "charge": -0.31, "angle_from_the_leaving_atom": 89}]}, {"point": "saddle 4", "what": "Between the two ends of its descents, Si2–Si4 breaks, H15 moves from O5 to Si4 and H16 moves from O8 to O5.", "unstable_mode_per_cm": "158i", "that_mode_mostly_changes": ["Si2–Si4"], "free_energy_at_25_C_kJ_per_mol": {"ωB97M-V": 98.2, "PBE0-D3(BJ)": 94.5, "r²SCAN-D4": 88.7, "LC-ωPBE-D3(BJ)": 113.5, "CCSD(T)": 111.6, "ωB97M-V in C-PCM": 106.1}, "energy_without_thermal_terms_by_ωB97M-V_kJ_per_mol": 46.3, "centre": "Si2", "centre's_charge": 1.54, "centre's_neighbours": [{"atoms": "Si2–Si4", "group": "SiH₃, which leaves", "length_ang": 3.016, "bond_order": 0.35, "charge": -0.21}, {"atoms": "Si2–O1", "group": "OH", "length_ang": 1.692, "bond_order": 0.65, "charge": -0.89, "hydrogen_bonds_accepted": 1, "angle_from_the_leaving_atom": 173}, {"atoms": "Si2–O3", "group": "OH", "length_ang": 1.671, "bond_order": 0.7, "charge": -0.88, "hydrogen_bonds_accepted": 1, "angle_from_the_leaving_atom": 87}, {"atoms": "Si2–O5", "group": "OH", "length_ang": 1.677, "bond_order": 0.68, "charge": -0.87, "hydrogen_bonds_accepted": 1, "angle_from_the_leaving_atom": 85}, {"atoms": "Si2–H10", "group": "H", "length_ang": 1.472, "bond_order": 0.83, "charge": -0.2, "angle_from_the_leaving_atom": 73}]}, "the products' complex"], "barrier_at_25_C_kJ_per_mol": {"ωB97M-V": 98.2, "PBE0-D3(BJ)": 94.5, "r²SCAN-D4": 88.7, "LC-ωPBE-D3(BJ)": 113.5, "CCSD(T)": 111.6, "ωB97M-V in C-PCM": 106.1}}, "net_reaction": {"about": "That bond's reaction with the neutral reagent, between separate molecules in the continuum with no explicit water, each at 1 mol/L but for water, which is pure. Against eight measured equilibria, ωB97M-V's net reactions are 28 kJ/mol (109%) too favourable for the four in which HF replaces a borate's OH, and 6 (47%) off on average for the rest.", "smiles": "O + O[SiH](O)[SiH3] >> O[SiH](O)O + [SiH4]", "free_energy_at_25_C_kJ_per_mol": {"ωB97M-V": -132.4, "PBE0-D3(BJ)": -112.4, "r²SCAN-D4": -127.3, "LC-ωPBE-D3(BJ)": -118.0, "CCSD(T)": -127.7, "ωB97M-V in C-PCM": -136.5}, "energy_without_thermal_terms_by_ωB97M-V_kJ_per_mol": -118.3}, "other_saddles_or_held_points": {"about": "These are the structures' own B3LYP-D4 energies, with no thermal terms, above the reactants' complex. None is on the paths above.", "list": [{"between": ["the reactants' complex", "an adduct"], "is_a_saddle": true, "energy_kJ_per_mol": 59.4, "changing_bonds_ang": ["Si–O 2.27"]}, {"between": ["intermediate 1", "an adduct"], "is_a_saddle": true, "energy_kJ_per_mol": 115.5, "changing_bonds_ang": ["Si–Si 3.03", "O–H 1.09", "O–H 1.36"]}]}, "starts_in_the_search": 8835, "series": ["Si–SiH₃, with H or OH on the centre, in which what changes is the number of OH groups on the centre", "SiH(OH)₂–SiH₃ with each etchant"], "structures_ang": {"the separate cluster": ["O -0.580 -1.739 -0.447", "Si -0.658 -0.163 0.062", "O -0.784 -0.036 1.710", "Si 1.394 0.815 -0.506", "H -1.400 -2.255 -0.507", "H -1.851 0.473 -0.554", "H -1.647 -0.178 2.130", "H 1.439 2.221 -0.027", "H 2.509 0.057 0.121", "H 1.578 0.806 -1.981"], "the reactants' complex": ["O 0.949 1.378 -1.426", "Si 1.196 1.565 0.193", "O 1.436 0.113 0.959", "Si -0.632 2.682 1.173", "O -0.757 -1.233 1.707", "O -1.346 0.124 -2.059", "O 1.981 -2.029 -0.772", "O -0.734 -2.257 -0.843", "H 0.094 0.946 -1.703", "H 2.473 2.306 0.307", "H 0.626 -0.358 1.306", "H -0.452 2.840 2.642", "H -1.886 1.914 0.941", "H -0.801 4.035 0.576", "H -0.911 -1.667 0.835", "H -1.531 -0.667 1.851", "H -2.080 0.518 -1.562", "H 0.256 -2.310 -0.888", "H 2.450 -2.738 -0.306", "H 1.946 -1.281 -0.134", "H -1.069 -3.116 -1.144", "H -1.209 -0.766 -1.652"], "saddle 1": ["O 0.678 1.125 0.739", "Si 0.789 -0.535 0.660", "O -0.609 -1.338 0.253", "Si -0.406 -0.493 3.515", "O 0.243 0.364 -2.835", "O -0.050 2.544 -1.533", "O 1.531 -0.695 -0.859", "O -1.849 -0.958 -2.199", "H 0.226 1.431 1.543", "H 1.764 -1.179 1.552", "H -1.243 -1.332 0.991", "H -0.251 -1.913 4.043", "H -1.634 -0.090 4.321", "H 0.654 0.171 4.384", "H -0.645 -0.145 -2.716", "H 0.098 1.302 -2.435", "H 0.234 2.160 -0.668", "H 0.597 3.238 -1.736", "H 0.851 -0.083 -2.148", "H 2.492 -0.573 -0.887", "H -1.973 -1.796 -2.674", "H -1.497 -1.205 -1.310"], "intermediate 1": ["O 0.018 1.273 0.629", "Si 0.765 1.748 -0.752", "O 2.393 1.600 -0.702", "Si 1.970 -1.193 1.610", "O 0.110 0.788 -1.940", "O -2.754 0.943 0.513", "O -0.852 -2.402 0.205", "O -1.973 -0.701 -1.290", "H 0.329 0.392 0.998", "H 0.467 3.163 -1.000", "H 2.780 0.785 -0.326", "H 3.096 -0.655 0.720", "H 2.486 -0.646 2.930", "H 2.489 -2.615 1.740", "H 0.437 0.842 -2.852", "H -1.200 -0.178 -1.663", "H -1.829 1.228 0.694", "H -3.221 1.740 0.216", "H -1.438 -2.707 0.917", "H -0.112 -1.913 0.669", "H -2.420 -0.053 -0.628", "H -1.540 -1.438 -0.688"], "saddle 2": ["O -0.270 2.447 -1.708", "Si 0.715 2.218 -0.418", "O -0.040 1.975 1.004", "Si -1.904 -0.840 -1.819", "O 2.465 -0.958 1.196", "O 0.259 -1.971 2.031", "O 1.672 0.886 -0.667", "O -1.394 -0.388 1.231", "H -0.807 1.698 -2.040", "H 1.501 3.452 -0.291", "H 3.031 -1.604 0.744", "H -3.274 -1.208 -2.356", "H -1.649 0.367 -2.721", "H -1.061 -1.847 -2.578", "H 1.163 -1.598 1.719", "H -0.567 1.150 1.149", "H -0.559 -1.234 1.679", "H 2.219 -0.294 0.507", "H 2.082 0.753 -1.536", "H 0.273 -1.986 3.004", "H -2.240 -0.435 1.708", "H -1.614 -0.582 0.161"], "the products' complex": ["O -0.114 2.131 1.632", "Si 1.139 1.649 0.701", "O 1.710 0.170 1.091", "Si 1.561 -1.973 -1.793", "O 0.571 1.673 -0.863", "O -0.201 -1.591 1.814", "O -2.007 0.662 -1.285", "O -2.141 0.323 1.400", "H -0.920 1.556 1.650", "H 2.239 2.610 0.862", "H 1.054 -0.542 1.332", "H 1.580 -2.894 -2.957", "H 2.084 -0.649 -2.214", "H 2.415 -2.528 -0.715", "H -1.113 1.071 -1.235", "H 1.154 1.341 -1.565", "H 0.169 -1.826 -1.306", "H -0.315 -2.319 1.184", "H -2.579 1.351 -1.656", "H -2.270 0.418 0.421", "H -0.999 -1.022 1.695", "H -3.019 0.388 1.806"], "saddle 3": ["O 0.701 -1.386 -0.391", "Si 0.615 -0.286 0.918", "O 0.544 1.402 0.559", "Si 0.603 -1.021 3.173", "O -0.351 1.730 -1.967", "O -2.267 0.372 -1.411", "O -1.204 -0.363 0.763", "O 1.361 -0.151 -2.776", "H -0.153 -1.780 -0.629", "H 2.162 -0.251 0.945", "H 1.425 1.805 0.597", "H 1.207 -2.388 3.237", "H 1.500 -0.153 3.996", "H -0.696 -1.107 3.909", "H -1.379 1.082 -1.767", "H 0.278 1.094 -2.420", "H -3.060 0.907 -1.239", "H -1.905 0.043 -0.485", "H -1.669 0.067 1.496", "H 0.012 1.782 -1.038", "H 1.200 -0.686 -1.960", "H 1.076 -0.714 -3.512"], "intermediate 2": ["O 0.705 -1.416 -0.391", "Si 0.598 -0.312 0.917", "O 0.548 1.383 0.523", "Si 0.625 -1.001 3.190", "O -0.281 1.719 -1.899", "O -2.380 0.363 -1.483", "O -1.191 -0.386 0.764", "O 1.313 -0.118 -2.744", "H -0.149 -1.808 -0.633", "H 2.148 -0.268 0.945", "H 1.431 1.781 0.568", "H 1.274 -2.347 3.272", "H 1.506 -0.091 3.986", "H -0.660 -1.114 3.948", "H -1.202 1.245 -1.840", "H 0.339 1.051 -2.370", "H -3.180 0.871 -1.275", "H -2.018 0.042 -0.600", "H -1.657 0.039 1.498", "H 0.047 1.703 -0.927", "H 1.180 -0.694 -1.948", "H 1.005 -0.641 -3.500"], "saddle 4": ["O -0.577 -0.836 1.615", "Si 0.394 0.422 1.037", "O 1.564 -0.481 0.256", "Si 2.014 2.851 0.278", "O -0.787 1.064 0.035", "O 0.528 -1.862 -1.961", "O -2.624 -2.073 0.347", "O -1.756 -0.756 -1.635", "H -0.214 -1.349 2.353", "H 0.779 1.102 2.285", "H 2.262 0.066 -0.140", "H 1.495 3.986 1.147", "H 3.356 2.644 0.965", "H 2.491 3.666 -0.915", "H -0.447 1.851 -0.426", "H -1.453 0.045 -1.102", "H 0.983 -1.488 -1.170", "H 0.514 -2.823 -1.823", "H -3.481 -1.778 0.694", "H -1.937 -1.658 0.933", "H -0.878 -1.253 -1.857", "H -2.227 -1.339 -0.917"]}, "run_times": ["search by a learned potential (OrbMol-v2) plus a model of solvation, 2 runs (12 to 22 atoms): 287 to 851 s each on 16 vCPUs (AMD EPYC, Intel Xeon).", "convergence of saddles, with the descents to their ends, by B3LYP-D4 in C-PCM water, in PySCF, 7 runs (22 atoms): 238 to 1,159 s each on 8 vCPUs (AMD EPYC, Intel Xeon).", "relaxation of the lowest candidates by B3LYP-D4 in C-PCM water, in PySCF, 5 runs (22 atoms): 51 to 377 s each on 8 vCPUs (AMD EPYC, Intel Xeon).", "vibrations by B3LYP-D4 in C-PCM water, in PySCF, 8 runs (22 atoms): 317 to 401 s each on 16 vCPUs (AMD EPYC, Intel Xeon).", "search by a learned potential (OrbMol-v2) plus a model of solvation, 4 runs (3 to 10 atoms): 10 to 215 s each on 4 vCPUs (AMD EPYC).", "relaxation of the lowest candidates by B3LYP-D4 in C-PCM water, in PySCF, 5 runs (3 to 12 atoms): 15 to 133 s each on 4 vCPUs (AMD EPYC).", "vibrations by B3LYP-D4 in C-PCM water, in PySCF, 5 runs (3 to 12 atoms): 7 to 235 s each on 4 vCPUs (AMD EPYC, Intel Xeon).", "def2-TZVPD single points in PySCF, in four functionals in SMD water, and in ωB97M-V also in C-PCM and a vacuum, 13 runs (3 to 22 atoms): 18 to 448 s each on 4 vCPUs (AMD EPYC)."]}